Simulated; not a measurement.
{"formula": "Ta2Mn3Ru", "space_group": "P6_3/mmc", "property": "magnetic moments under pressure", "method": {"name": "r²SCAN, from cells of slightly less and more volume with the shape and atoms relaxed, at 0 K", "program": "dft", "known_error": "In our tests of r²SCAN on three strongly magnetic metals, the net moment's fall with pressure was within 12% of the measured one in two of them, but three times too small in YFe₂, and in 29 crystals whose d ln m/d ln V was 1 or more, another meta-GGA found no magnetic order in half, and typically differed by a factor of two in the rest."}, "notes": ["r²SCAN can give V, Cr or Mn moments that are too large, or that the real metal lacks, and may then make it far too soft. In one test, on ten metals in which a third or more of the atoms were of those elements and had at least 1 μB, three bulk moduli were 24 to 43% below the measured ones, and the rest within 18%.", "The values leave out spin–orbit coupling.", "The remaining notes are on the crystal's structure and ground state.", "A non-collinear magnetic order, of which none was calculated, may be lower.", "r²SCAN can give a metal moments that are too large, or that the real one lacks, and can choose the wrong order."], "caution": "The crystal's structure or ground state is in some doubt; see the notes after the results.", "values": {"log_moment_slope_with_log_volume": 2.22, "hydrostatic_bulk_modulus_GPa": 176}, "structure": {"cell": {"a": 4.927, "c": 8.16}, "sites": [["Ta", "4f", "1/3", "2/3", 0.0691], ["Mn", "6h", 0.8281, 0.6562, 0.25], ["Ru", "2a", 0, 0, 0]], "relaxed_in": "r²SCAN", "starting_structure": "a calculated one from the Alexandria database"}, "ground_state": {"method": "r²SCAN", "program": "dft", "energy_above_hull_meV_per_atom": 21, "magnetic_order": "antiferromagnetic"}, "notes_on_the_results": {"notes": ["With 2% less and more volume (steps of 0.02 in ln V), and the shape and atoms relaxed, in the same magnetic order, the pressure changes by +3.70 and −3.34 GPa, which is a bulk modulus of 176 GPa. Each 1% of volume changes a by 0.37% and c by 0.27%.", "The integral of the spin density's size, which is 1.54 μB per atom, changes by −4.48% when squeezed and by +4.41% when stretched, so d ln m/d ln V is 2.22.", "The remaining notes are on the crystal's structure and ground state.", "In its magnetic order, a distortion strains the crystal by up to 0.9% and shifts atoms by up to 0.04 Å, which is averaged out in the structure that is given."]}, "run_times": {"this_property": ["r²SCAN relaxation in a fixed cell, 6 runs (24 atoms, 240 k-points, spin-polarised): from 70 s (2 steps) to 2.8 min (5 steps) on 16 vCPUs, summing to 11 min."]}}